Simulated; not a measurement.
{"formula": "ScAl3N4", "space_group": "Cm", "property": "surface energy and band edges", "of": {"face": "(1 0 0)", "terminations": ["ScAl, with N at 0.55 Å beneath it as cut", "2 N, with 2 Al at 0.54 Å beneath it as cut"]}, "method": {"name": "r²SCAN on a slab", "program": "dft"}, "notes": ["The cut breaks 5.6 Al–N (1.96 Å) and 5.6 Sc–N (2.08 Å) bonds per nm², for the two new faces together.", "The slab's two sides differ, so its energy and stress are their means, and any pair of numbers is in the order of the terminations.", "The slab is bare and stoichiometric. A learned potential (PET-OMat) chose its cut.", "The remaining notes are on the crystal's structure and ground state.", "The gap in r²SCAN is typically 20 to 30% too narrow, by our tests."], "caution": "Some of these results are doubtful; see the notes after them.", "values": {"mean_surface_energy_J_per_m2": null, "ionisation_energy_eV": null, "electron_affinity_eV": null}, "structure": {"cell": {"a": 11.564, "b": 3.205, "c": 5.596, "beta": 118.94}, "sites": [["Sc", "2a", 0, 0, 0], ["Al", "2a", 0.2402, 0, 0.8994], ["Al", "2a", 0.4946, 0, 0.4882], ["Al", "2a", 0.7479, 0, 0.4151], ["N", "2a", 0.052, 0, 0.6956], ["N", "2a", 0.3007, 0, 0.2941], ["N", "2a", 0.5628, 0, 0.2479], ["N", "2a", 0.7946, 0, 0.7943]], "relaxed_in": "r²SCAN", "starting_structure": "an ordered model of a disordered alloy, made by putting other elements into a structure from the Materials Project or the Crystallography Open Database and relaxing it with the learned potential PET-OMat", "slab": {"atoms": 32, "thickness_A": 20.2, "surface_cell": {"a": 3.21, "b": 5.6, "gamma": 90.0}}}, "ground_state": {"method": "r²SCAN", "program": "dft", "energy_above_hull_meV_per_atom": 157, "magnetic_order": "none"}, "notes_on_the_results": {"notes": ["As cut, the slab has an electric field inside, from a polar cut or from charge that passes between its sides, and it wasn't relaxed. Another termination of this face needn't have one. Such a field tilts a slab's levels, and makes its energy depend on its thickness. So its figures are unreliable, and none is given as a value."], "on_the_method": {"known_error": "None applies, since it gives no value."}}, "run_times": {"this_property": ["The learned potential PET-OMat, first guess at the structure, which DFT may not use (8 atoms): 8 s on 4 vCPUs (Intel Xeon).", "The learned potential PET-OMat, screening and relaxations of candidate slabs, 4 runs (at most 128 atoms): from 41 s (1 face) to 5.8 min (14 faces) on 16 vCPUs, summing to 8.4 min.", "r²SCAN relaxation in a fixed cell (56 atoms, 6 k-points, cell with vacuum, 5 steps): 73 s on 4 vCPUs (Intel Xeon 6975P-C).", "r²SCAN relaxation in a fixed cell, 6 runs (cell with vacuum): from 12 s (24 atoms, 15 k-points, 5 steps) to 1.9 min (40 atoms, 84 k-points, 6 steps) on 16 vCPUs (AMD EPYC), summing to 3.7 min.", "r²SCAN single point, 7 runs: from 8 s (8 atoms, 140 k-points) to 43 s (56 atoms, 8 k-points, cell with vacuum) on 4 vCPUs, summing to 1.7 min.", "r²SCAN single point, 19 runs: from 10 s (24 atoms, 28 k-points, cell with vacuum) to 2.2 min (40 atoms, 170 k-points, cell with vacuum) on 16 vCPUs (AMD EPYC), summing to 13 min.", "r²SCAN single point with band energies, 2 runs (cell with vacuum): 44 s (48 atoms, 16 k-points, bands at 29 k-points) and 75 s (88 atoms, 8 k-points, bands at 22 k-points) on 16 vCPUs (AMD EPYC).", "r²SCAN single point with band energies, 2 runs (8 atoms, bands at 1 k-point): 5 s (72 k-points) and 5 s (80 k-points) on 4 vCPUs (Intel Xeon).", "HSE06 single point with band energies (8 atoms, 72 k-points, bands at 6 k-points): 11 s on 16 vCPUs (AMD EPYC).", "HSE06 single point, 3 runs (cell with vacuum): from 1.9 min (32 atoms, 6 k-points) to 8.4 min (56 atoms, 6 k-points) on 16 vCPUs (AMD EPYC), summing to 16 min.", "Together these used 12 vCPU-hours.", "These runs were for 6 cuts of its faces together."]}}